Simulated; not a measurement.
{"formula": "InAlS3", "space_group": "P2_1/m", "property": "relaxed structure and formation energy", "method": {"name": "r²SCAN+rVV10", "program": "dft", "known_error": "On layered crystals in our tests, it missed measured formation enthalpies by 0.08 eV per atom and volumes by 1.9% on average. Its competing phases and elements may have used any of our builds. Put on one zero, their energies agreed within 0.13 meV per atom in nine of ten, but about one magnetic run in fifty ended in another state."}, "notes": ["A learned potential took the relaxation's first steps, and DFT finished it. No distortion of lower symmetry was looked for, except any that an order of spins or orbitals brings, so the crystal may be unstable against one.", "The hull is built from a list of measured and predicted phases of these elements, in the same method. Most of those were relaxed by a learned potential and then loosely by DFT, which in a few left the potential's cell as it was.", "A label such as S1 counts that element's sites, in the structure's order.", "The formation energy is relative to fcc In, fcc Al and orthorhombic S₈.", "The gap in r²SCAN+rVV10 is typically 20 to 30% too narrow, by our tests."], "values": {"formation_energy_eV_per_atom": -0.92, "energy_above_hull_meV_per_atom": 96, "cohesive_energy_eV_per_atom": 4.04, "band_gap_eV": 2.18, "gap_is_direct": false, "least_direct_gap_eV": 2.19, "density_g_per_cm3": 3.6, "volume_Å3_per_atom": 21.95, "magnetic_order": "none", "dimensions_of_bonding": 2, "is_polar": false, "nearest_neighbours_Å": {"In–S": 2.39, "Al–S": 2.41}, "neighbours": {"In": "4 S (1 at 2.39, 2 at 2.45 and 1 at 2.59 Å) [InS₄, with angles of 88, 97, 120 and 134°]", "Al": "6 S at 2.41 to 2.50 Å [AlS₆ octahedron, angles 84 to 99°]", "S1": "1 Al at 2.42 Å and 2 In at 2.45 Å", "S2": "1 In at 2.39 Å and 2 Al at 2.41 Å", "S3": "3 Al (1 at 2.44 and 2 at 2.50 Å) and 1 In at 2.59 Å"}, "shortest_distances_of_other_pairs_Å": {"In–Al": 3.54, "Al–Al": 3.64, "In–In": 3.65}, "lowest_mixture_of_other_formulas": [{"formula": "Al2S3", "space_group": "I4_1/amd", "share_of_atoms": 0.5, "formation_energy_eV_per_atom": -1.26, "structure_is_from": "the Materials Project"}, {"formula": "In2S3", "space_group": "I4_1/amd", "share_of_atoms": 0.5, "formation_energy_eV_per_atom": -0.772, "structure_is_from": "the Materials Project"}], "energy_above_that_mixture_meV_per_atom": 96}, "structure": {"cell": {"a": 6.4, "b": 3.654, "c": 9.47, "beta": 97.72}, "sites": [["In", "2e", 0.0138, 0.25, 0.2613], ["Al", "2e", 0.4591, 0.25, 0.8324], ["S", "2e", 0.172, 0.25, 0.6373], ["S", "2e", 0.3902, 0.25, 0.2854], ["S", "2e", 0.717, 0.25, 0.047]], "relaxed_in": "r²SCAN+rVV10", "before_relaxation": {"source": "a calculated one from the Alexandria database", "space_group": "P2_1/m", "cell": {"a": 6.471, "b": 3.683, "c": 10.11, "beta": 98.28}, "sites": [["In", "2e", 0.0018, 0.25, 0.2559], ["Al", "2e", 0.4675, 0.25, 0.8393], ["S", "2e", 0.1831, 0.25, 0.6485], ["S", "2e", 0.3768, 0.25, 0.2681], ["S", "2e", 0.7085, 0.25, 0.0521]]}}, "notes_on_the_results": {"notes": ["Through its 4 S, In shares edges with 2 Al, and corners with 2 In (In–S–In 97°) and 3 Al. Through its 6 S, Al shares edges with 2 In and 4 Al, and corners with 3 In.", "The strongest bonds, judged by their lengths, form layers, and the shortest contact between those is In–S at 3.57 Å.", "Another structure of this formula, one from the Materials Project in space group P6_1, lies 92 meV per atom below the crystal. That structure has a formation energy of −1.012 eV per atom and 23.3 Å³ per atom, and is listed with 30 atoms in its primitive cell. On its own mesh of k-points, that structure's gap is 2.9 eV in r²SCAN+rVV10.", "No moments survive from a start with parallel spins.", "The band gap is indirect, from a point near k = (0, 0.1, 0) to Γ. At their nearest, the two edges' k-points lie 0.16 Å⁻¹ apart. The least direct gap lies at Γ. Here k is in the reciprocal axes of the conventional cell."]}, "run_times": {"relaxation_and_ground_state": ["The learned potential PET-MAD, first guess at the structure, which DFT may not use (10 atoms): 14 s on 4 vCPUs (Intel Xeon).", "r²SCAN+rVV10 single point (10 atoms, 36 k-points, spin-polarised): 10 s on 4 vCPUs (Intel Xeon).", "r²SCAN+rVV10 relaxation (10 atoms, 36 k-points, 9 steps): 18 s on 4 vCPUs (AMD EPYC).", "r²SCAN+rVV10 relaxation (10 atoms, 168 k-points, 2 steps): 6 s on 16 vCPUs (AMD EPYC).", "r²SCAN+rVV10 single point with band energies (10 atoms, 48 k-points, bands at 103 k-points): 6 s on 16 vCPUs (AMD EPYC).", "r²SCAN+rVV10 single point with band energies (10 atoms, 48 k-points, bands at 14 k-points): 7 s on 4 vCPUs (Intel Xeon).", "Together these used 6.5 vCPU-minutes."]}}